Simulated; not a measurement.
{"material": "amorphous ScTaO₄ on monolayer MoS₂", "family": "amorphous insulators on monolayer channels", "design": {"channel": "MoS2", "host": "Ta", "guest": "Sc", "share": 0.5, "nitrogen": 0}, "what": "one periodic stack of amorphous ScTaO₄ and monolayer MoS₂, with two interfaces", "formula": "Mo12Sc19Ta19H8O80S24", "method": "A stack is periodic, with one perfect trigonal prismatic sheet of 12 formula units between the two faces of a film of the insulator. The film was melted and quenched alone by the learned potential PET-MAD, with every mass set to 25 u, and four hydrogens on each face, which extra anions balance (two H₂O in an oxide). Restraints kept it within 21 Å, the anions apart, and each hydrogen on an anion near its face. That potential, with D3's dispersion, laid the sheet on the film and set the stack's height. Then r²SCAN+rVV10 relaxed its atoms for up to about eight steps at Γ, and r²SCAN at one other k-point lined up the sheet and the film's middle by the potentials at their atoms. The insulator's edges are medians over 6 cells of the glass alone, which PET-MAD quenched and r²SCAN relaxed. They are from PBE0 with 1/ε∞ of exact exchange, in one snapshot of PET-MAD's zero-point and 300 K vibrations. The sheet is cut from the 2H crystal, as r²SCAN+rVV10 relaxes that. Its edges are the free sheet's in HSE06, each moved as spin–orbit coupling moves r²SCAN's. The code is our DFT code, but for the crystal, the spin–orbit shifts and the glass's ε∞, which are VASP's.", "check_against_measurements": {"summary": "This method failed its check, against 20 barriers for holes by photoemission on MoS₂ and WS₂ of one or more layers. A change of insulator was 1.31 eV off (root mean square), where 0.5 was allowed and predicting no change gives 1.28. The values were 1.0 eV off, and the worst, one each of TiO₂ and ZnO, 2.5 eV. Three changes of channel on silica were 0.95 eV off, against 0.57. Six conduction edges by internal photoemission were from 0.4 eV too low to 1.4 eV too high. These figures are from before hydrogen was tethered to the anions in the melt. The channel's gap, which the barrier for electrons subtracts, is unchecked, as are the density, the permittivity and the bonds.", "properties": {}}, "caveats": ["The barriers rest on the dipoles of the film's faces, which the potential and the assumed amount of hydrogen set, and the standard errors leave that out. The potential feels no long-range field, and nothing keeps a film unpolarised. So a stack's barriers are for the film's middle, between faces whose own can differ by 2 eV. An insulator that is grown on a sheet may meet it quite differently, and its screening of the sheet's gap isn't included.", "A stack has a gap if r²SCAN gives it over 0.3 eV at its one k-point. The others are averaged in, and the mean is unsound if they are the majority.", "By our own rule, a cell is partly crystallised if its cations' strongest Bragg peak is over half a perfect crystal's. Glassy ones have 0.15 to 0.4 of it, and some lie between.", "The hybrid's gaps of these glasses can miss those of real films by about 2 eV either way. Silica's is 9.9 eV against a measured 8.9 (Afanas'ev and Stesmans, 2000).", "The quick quench leaves defects in some films, such as molecules of water, or silicon with under four anions."], "this_stack": {"electron_barrier_ev": 1.653, "hole_barrier_ev": 2.0, "r2scan_gap_at_one_k_point_ev": 2.111}, "mean_of_all_stacks": {"electron_barrier_ev": 1.672, "hole_barrier_ev": 1.987, "percent_with_a_gap": 100.0}, "partly_crystallised": false, "strongest_bragg_peak_of_the_cations": 0.235, "closest_pair_across_without_hydrogen": {"atoms": "S–O", "angstrom": 2.88}, "hydrogens_on_no_anion": 0, "quench_ps": 14.4, "structure_from_learned_potential": {"lattice_angstrom": [[11.0, 0.0, 0.0], [-5.5, 9.526, 0.0], [0.0, 0.0, 24.36]], "sites_fractional": [["Mo", 0.1641, 0.6645, 0.0605], ["S", 0.8304, 0.3316, 0.9964], ["S", 0.831, 0.3312, 0.1242], ["Mo", 0.3321, 0.9991, 0.0604], ["S", 0.9956, 0.662, 0.997], ["S", 0.9971, 0.6645, 0.1242], ["Mo", 0.1653, 0.1658, 0.0596], ["S", 0.8318, 0.8311, 0.9963], ["S", 0.8333, 0.8312, 0.1231], ["Mo", 0.3308, 0.4975, 0.0593], ["S", 0.9986, 0.1656, 0.996], ["S", 0.9993, 0.1661, 0.1236], ["Mo", 0.4977, 0.8305, 0.0599], ["S", 0.1648, 0.4997, 0.9965], ["S", 0.1647, 0.4979, 0.1238], ["Mo", 0.4978, 0.3316, 0.06], ["S", 0.1657, 0.9985, 0.9962], ["S", 0.1648, 0.9993, 0.1238], ["Mo", 0.6636, 0.663, 0.06], ["S", 0.3318, 0.3315, 0.9958], ["S", 0.3309, 0.3319, 0.1235], ["Mo", 0.8327, 0.999, 0.0599], ["S", 0.4981, 0.6648, 0.9957], ["S", 0.4952, 0.663, 0.1226], ["Mo", 0.6647, 0.1657, 0.0602], ["S", 0.3322, 0.8318, 0.9971], ["S", 0.3317, 0.8318, 0.1242], ["Mo", 0.8294, 0.4967, 0.0607], ["S", 0.4984, 0.1651, 0.9964], ["S", 0.4984, 0.1662, 0.1241], ["Mo", 0.9993, 0.8312, 0.0598], ["S", 0.6644, 0.4974, 0.9962], ["S", 0.6631, 0.4976, 0.1244], ["Mo", 0.9975, 0.3316, 0.0599], ["S", 0.665, 0.9986, 0.9965], ["S", 0.6642, 0.998, 0.1232], ["Ta", 0.3191, 0.7831, 0.4745], ["O", 0.6015, 0.1884, 0.4988], ["O", 0.9989, 0.7638, 0.2666], ["Sc", 0.0863, 0.0384, 0.3584], ["Sc", 0.3217, 0.9605, 0.3749], ["O", 0.2355, 0.363, 0.7065], ["Sc", 0.6822, 0.558, 0.377], ["O", 0.2786, 0.0835, 0.3284], ["Ta", 0.307, 0.9634, 0.7478], ["Ta", 0.2139, 0.2021, 0.5628], ["O", 0.9005, 0.046, 0.7236], ["Sc", 0.0218, 0.9827, 0.6877], ["O", 0.0283, 0.6686, 0.603], ["O", 0.1235, 0.6839, 0.4598], ["O", 0.5082, 0.1455, 0.3951], ["O", 0.9018, 0.9429, 0.3238], ["Ta", 0.5764, 0.5415, 0.798], ["O", 0.8804, 0.3902, 0.5219], ["Ta", 0.6967, 0.6382, 0.4993], ["O", 0.3367, 0.211, 0.5093], ["O", 0.1533, 0.2501, 0.3342], ["O", 0.4381, 0.132, 0.7057], ["O", 0.6777, 0.1331, 0.7039], ["O", 0.9955, 0.3618, 0.6635], ["Sc", 0.1393, 0.5788, 0.8522], ["O", 0.5016, 0.3468, 0.6592], ["O", 0.2583, 0.5989, 0.6448], ["Ta", 0.9624, 0.664, 0.7648], ["O", 0.1642, 0.7797, 0.8931], ["Ta", 0.5778, 0.2587, 0.8171], ["O", 0.7048, 0.0094, 0.5843], ["O", 0.4981, 0.6987, 0.5856], ["Ta", 0.1545, 0.4865, 0.7024], ["O", 0.3785, 0.623, 0.2599], ["O", 0.7665, 0.6267, 0.7812], ["O", 0.6224, 0.8954, 0.7888], ["Ta", 0.5394, 0.5824, 0.2726], ["O", 0.7308, 0.7258, 0.4267], ["O", 0.7905, 0.4729, 0.6563], ["O", 0.0414, 0.39, 0.8803], ["O", 0.7063, 0.979, 0.3903], ["O", 0.1978, 0.1441, 0.6382], ["O", 0.69, 0.2437, 0.6069], ["O", 0.0998, 0.8556, 0.3811], ["O", 0.4118, 0.0038, 0.5945], ["O", 0.5825, 0.4046, 0.8556], ["Sc", 0.8329, 0.3843, 0.3462], ["Sc", 0.0829, 0.3818, 0.3629], ["Ta", 0.5838, 0.0773, 0.5606], ["O", 0.8812, 0.8839, 0.6214], ["O", 0.0498, 0.1851, 0.5363], ["O", 0.6834, 0.345, 0.7541], ["Ta", 0.2059, 0.8512, 0.5989], ["Sc", 0.8441, 0.8149, 0.2552], ["O", 0.9397, 0.3835, 0.4212], ["O", 0.5159, 0.9262, 0.5032], ["O", 0.4235, 0.8486, 0.4056], ["O", 0.2098, 0.8927, 0.6733], ["Sc", 0.0806, 0.8692, 0.4695], ["Ta", 0.4379, 0.7201, 0.7965], ["O", 0.5583, 0.9246, 0.2956], ["O", 0.0259, 0.5176, 0.3133], ["Sc", 0.3999, 0.7293, 0.3357], ["O", 0.7265, 0.6419, 0.3017], ["Sc", 0.8598, 0.6771, 0.6326], ["O", 0.936, 0.7762, 0.704], ["O", 0.0219, 0.0045, 0.4381], ["O", 0.253, 0.7915, 0.3195], ["O", 0.6996, 0.4722, 0.4583], ["O", 0.2921, 0.9459, 0.4621], ["O", 0.4527, 0.3735, 0.3952], ["O", 0.1278, 0.8352, 0.7841], ["O", 0.7002, 0.6419, 0.5808], ["O", 0.4527, 0.3894, 0.2652], ["O", 0.382, 0.8458, 0.7511], ["O", 0.661, 0.3804, 0.3305], ["Ta", 0.6356, 0.2876, 0.6769], ["O", 0.5044, 0.5133, 0.4882], ["Sc", 0.3579, 0.4846, 0.4267], ["O", 0.2607, 0.5567, 0.3761], ["O", 0.6426, 0.8494, 0.6724], ["O", 0.0395, 0.5789, 0.7218], ["Sc", 0.9314, 0.4399, 0.6026], ["Ta", 0.3083, 0.57, 0.5689], ["O", 0.2352, 0.5634, 0.7776], ["Ta", 0.9877, 0.3029, 0.491], ["Sc", 0.9122, 0.5364, 0.4631], ["O", 0.826, 0.9916, 0.2342], ["O", 0.277, 0.7495, 0.5564], ["Ta", 0.6965, 0.8337, 0.5955], ["Sc", 0.4551, 0.2678, 0.3291], ["O", 0.4949, 0.6103, 0.7469], ["Ta", 0.3315, 0.2595, 0.7053], ["O", 0.309, 0.3971, 0.5783], ["O", 0.1062, 0.4467, 0.553], ["O", 0.9641, 0.5776, 0.8297], ["O", 0.4415, 0.3454, 0.77], ["Sc", 0.8167, 0.9399, 0.4439], ["Ta", 0.053, 0.7023, 0.3263], ["Sc", 0.7771, 0.0334, 0.3126], ["O", 0.8759, 0.2356, 0.3257], ["O", 0.4104, 0.0804, 0.8123], ["O", 0.5335, 0.6413, 0.8475], ["Ta", 0.7117, 0.9898, 0.7239], ["O", 0.7321, 0.8351, 0.5157], ["O", 0.1432, 0.9479, 0.5558], ["O", 0.3512, 0.7226, 0.8605], ["O", 0.1991, 0.0862, 0.7401], ["O", 0.1429, 0.3402, 0.4424], ["O", 0.5108, 0.62, 0.3483], ["O", 0.9039, 0.7003, 0.5004], ["O", 0.8914, 0.5911, 0.3788], ["Sc", 0.5062, 0.287, 0.4607], ["O", 0.6484, 0.7074, 0.2179], ["Sc", 0.6084, 0.0545, 0.4356], ["O", 0.8253, 0.1295, 0.4762], ["O", 0.3366, 0.6147, 0.4885], ["O", 0.7011, 0.22, 0.8558], ["H", 0.7713, 0.9828, 0.202], ["H", 0.1958, 0.272, 0.2983], ["H", 0.5326, 0.9257, 0.2579], ["H", 0.3621, 0.6496, 0.2242], ["H", 0.7999, 0.2754, 0.8656], ["H", 0.0711, 0.3302, 0.897], ["H", 0.1233, 0.817, 0.8678], ["H", 0.2649, 0.839, 0.8893]]}, "structure_after_r2scan": {"lattice_angstrom": [[11.0, 0.0, 0.0], [-5.5, 9.526, 0.0], [0.0, 0.0, 24.36]], "sites_fractional": [["Mo", 0.1683, 0.6938, 0.0516], ["S", 0.8342, 0.3595, 0.9871], ["S", 0.8357, 0.3593, 0.1157], ["Mo", 0.3359, 0.0271, 0.0519], ["S", 0.9994, 0.6915, 0.9882], ["S", 0.0015, 0.6928, 0.1159], ["Mo", 0.1688, 0.1932, 0.051], ["S", 0.8353, 0.8593, 0.9873], ["S", 0.8362, 0.8586, 0.1151], ["Mo", 0.3351, 0.5269, 0.0502], ["S", 0.0013, 0.1922, 0.9873], ["S", 0.0029, 0.194, 0.1152], ["Mo", 0.5026, 0.8594, 0.0518], ["S", 0.1676, 0.5283, 0.9866], ["S", 0.1689, 0.5264, 0.1149], ["Mo", 0.5019, 0.3599, 0.051], ["S", 0.1693, 0.0259, 0.9871], ["S", 0.1687, 0.0272, 0.1156], ["Mo", 0.6681, 0.6922, 0.0515], ["S", 0.3353, 0.3596, 0.9864], ["S", 0.3352, 0.3607, 0.1148], ["Mo", 0.8358, 0.0263, 0.0516], ["S", 0.5032, 0.6942, 0.9868], ["S", 0.5, 0.6912, 0.115], ["Mo", 0.6688, 0.1931, 0.0516], ["S", 0.3377, 0.8612, 0.9886], ["S", 0.3355, 0.8598, 0.116], ["Mo", 0.8341, 0.5255, 0.0519], ["S", 0.5023, 0.1928, 0.9872], ["S", 0.5024, 0.1943, 0.1156], ["Mo", 0.0025, 0.8597, 0.0514], ["S", 0.6688, 0.5265, 0.987], ["S", 0.6672, 0.5253, 0.1156], ["Mo", 0.0016, 0.3598, 0.0508], ["S", 0.6689, 0.0261, 0.9875], ["S", 0.669, 0.0263, 0.1159], ["Ta", 0.3229, 0.778, 0.4786], ["O", 0.6003, 0.1877, 0.5022], ["O", 0.0079, 0.7658, 0.2692], ["Sc", 0.0841, 0.0303, 0.3619], ["Sc", 0.3232, 0.9565, 0.3792], ["O", 0.233, 0.353, 0.7094], ["Sc", 0.6823, 0.5596, 0.3764], ["O", 0.2786, 0.0795, 0.3333], ["Ta", 0.2953, 0.9465, 0.757], ["Ta", 0.2064, 0.1858, 0.5644], ["O", 0.895, 0.0348, 0.7307], ["Sc", 0.0132, 0.9723, 0.6919], ["O", 0.0349, 0.6717, 0.6061], ["O", 0.127, 0.6774, 0.4629], ["O", 0.5062, 0.143, 0.3993], ["O", 0.901, 0.9351, 0.3258], ["Ta", 0.5772, 0.5286, 0.8039], ["O", 0.8805, 0.3911, 0.5239], ["Ta", 0.6973, 0.6325, 0.5019], ["O", 0.3267, 0.2088, 0.5072], ["O", 0.1496, 0.2413, 0.3379], ["O", 0.4537, 0.1332, 0.7276], ["O", 0.6766, 0.1246, 0.706], ["O", 0.9922, 0.3502, 0.6667], ["Sc", 0.1368, 0.557, 0.8569], ["O", 0.4863, 0.3095, 0.6587], ["O", 0.2549, 0.5891, 0.649], ["Ta", 0.9527, 0.6454, 0.7678], ["O", 0.1654, 0.767, 0.8893], ["Ta", 0.5465, 0.2318, 0.8072], ["O", 0.7011, 0.9989, 0.5891], ["O", 0.4946, 0.6861, 0.591], ["Ta", 0.1491, 0.4756, 0.7061], ["O", 0.3833, 0.6239, 0.2604], ["O", 0.7683, 0.6268, 0.7872], ["O", 0.6166, 0.8812, 0.7932], ["Ta", 0.5446, 0.5813, 0.2698], ["O", 0.727, 0.7217, 0.43], ["O", 0.7883, 0.4673, 0.656], ["O", 0.0413, 0.3598, 0.8726], ["O", 0.7128, 0.9837, 0.3939], ["O", 0.1897, 0.134, 0.6419], ["O", 0.7053, 0.2417, 0.6094], ["O", 0.1014, 0.851, 0.3854], ["O", 0.4201, 0.0081, 0.5988], ["O", 0.5774, 0.38, 0.8533], ["Sc", 0.8346, 0.382, 0.3474], ["Sc", 0.0848, 0.3786, 0.3653], ["Ta", 0.5894, 0.0765, 0.5634], ["O", 0.8782, 0.8767, 0.6253], ["O", 0.0468, 0.1786, 0.5393], ["O", 0.6881, 0.3562, 0.7517], ["Ta", 0.2119, 0.8501, 0.6033], ["Sc", 0.8484, 0.8108, 0.2562], ["O", 0.9372, 0.3773, 0.4235], ["O", 0.5187, 0.9242, 0.5066], ["O", 0.4261, 0.8433, 0.4095], ["O", 0.226, 0.892, 0.678], ["Sc", 0.0828, 0.8662, 0.4734], ["Ta", 0.4346, 0.7046, 0.8015], ["O", 0.5629, 0.9202, 0.2986], ["O", 0.0329, 0.5166, 0.3175], ["Sc", 0.4065, 0.7244, 0.3384], ["O", 0.7313, 0.6315, 0.2988], ["Sc", 0.8616, 0.6719, 0.6343], ["O", 0.939, 0.7666, 0.706], ["O", 0.0182, 0.9964, 0.4417], ["O", 0.2568, 0.7874, 0.3247], ["O", 0.7024, 0.4716, 0.4591], ["O", 0.2931, 0.9391, 0.4666], ["O", 0.4545, 0.3772, 0.3973], ["O", 0.1132, 0.8203, 0.7888], ["O", 0.7005, 0.6356, 0.5832], ["O", 0.454, 0.3868, 0.2675], ["O", 0.373, 0.8313, 0.7606], ["O", 0.6595, 0.3751, 0.3357], ["Ta", 0.6379, 0.2781, 0.6798], ["O", 0.5051, 0.5011, 0.4938], ["Sc", 0.3479, 0.4665, 0.4358], ["O", 0.2733, 0.5463, 0.3794], ["O", 0.6401, 0.8401, 0.6775], ["O", 0.0369, 0.5697, 0.7225], ["Sc", 0.9276, 0.4313, 0.606], ["Ta", 0.3049, 0.5575, 0.5738], ["O", 0.2312, 0.552, 0.7809], ["Ta", 0.9822, 0.2982, 0.4944], ["Sc", 0.9138, 0.5347, 0.4639], ["O", 0.8261, 0.9865, 0.2357], ["O", 0.2819, 0.7485, 0.5608], ["Ta", 0.6918, 0.8241, 0.5996], ["Sc", 0.453, 0.2663, 0.3319], ["O", 0.4904, 0.5959, 0.7529], ["Ta", 0.3223, 0.2457, 0.7072], ["O", 0.3024, 0.3839, 0.5815], ["O", 0.1028, 0.4374, 0.5567], ["O", 0.9637, 0.5597, 0.8307], ["O", 0.4343, 0.3359, 0.7719], ["Sc", 0.8137, 0.9349, 0.4485], ["Ta", 0.0572, 0.701, 0.3292], ["Sc", 0.7811, 0.0305, 0.3149], ["O", 0.8792, 0.2341, 0.3277], ["O", 0.3785, 0.0547, 0.8236], ["O", 0.5356, 0.6272, 0.8531], ["Ta", 0.7071, 0.9799, 0.7293], ["O", 0.7271, 0.8272, 0.5196], ["O", 0.15, 0.9513, 0.5604], ["O", 0.3478, 0.6959, 0.8669], ["O", 0.1951, 0.0735, 0.7424], ["O", 0.1358, 0.3308, 0.4457], ["O", 0.5316, 0.6339, 0.344], ["O", 0.9052, 0.6969, 0.5031], ["O", 0.8933, 0.5895, 0.3802], ["Sc", 0.5082, 0.2882, 0.4633], ["O", 0.6562, 0.7037, 0.2149], ["Sc", 0.6083, 0.0534, 0.4388], ["O", 0.8184, 0.1243, 0.4834], ["O", 0.3368, 0.607, 0.4939], ["O", 0.6766, 0.1858, 0.8372], ["H", 0.77, 0.9756, 0.2037], ["H", 0.1917, 0.2623, 0.3018], ["H", 0.539, 0.9171, 0.2604], ["H", 0.3604, 0.6471, 0.2252], ["H", 0.7731, 0.2483, 0.8482], ["H", 0.0599, 0.2856, 0.8811], ["H", 0.1279, 0.8018, 0.861], ["H", 0.2662, 0.8286, 0.8881]]}, "definitions": "The barrier for holes is the channel's valence edge less the insulator's, and that for electrons is the insulator's conduction edge less the channel's. By our own rule, the glass's valence edge passes over one filled level for every 20 anions, which in oxides usually puts it 0.2 to 0.7 eV under the highest, and with nitrogen can put it further. Its conduction edge passes over up to as many empty levels that are spread over fewer than ten atoms.", "run_times": ["r²SCAN and HSE06 on the channel in our DFT code, 2 runs (3 to 12 atoms): 8 to 30 s each on 16 vCPUs (AMD EPYC, Intel Xeon).", "melt, quench and vibrations of the glass with PET-MAD, 6 runs (102 atoms): 1,487 to 1,581 s each on 4 vCPUs (AMD EPYC).", "r²SCAN relaxation of the glass in our DFT code, 6 runs (102 atoms): 207 to 460 s each on 16 vCPUs (AMD EPYC).", "levels of the glass in our DFT code, once with HSE06 and twice with dielectric-dependent PBE0, 6 runs (102 atoms): 228 to 411 s each on 16 vCPUs (AMD EPYC).", "melt and quench of the film with PET-MAD, 16 runs (126 atoms): 1,460 to 3,200 s each on 4 vCPUs (AMD EPYC).", "relaxation of the sheet on the film with PET-MAD and D3, 16 runs (162 atoms): 313 to 910 s each on 4 vCPUs (AMD EPYC).", "r²SCAN+rVV10 relaxation of the stack in our DFT code, 15 runs (162 atoms): 59 to 222 s each on 16 vCPUs (AMD EPYC, Intel Xeon).", "r²SCAN+rVV10 relaxation of the stack in our DFT code, with no result as it stopped with an error, 2 runs: 212 to 232 s each on 16 vCPUs (Intel Xeon)."]}